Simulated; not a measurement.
{"formula": "NdOBr", "space_group": "P4/nmm", "property": "quasiparticle band gap", "method": {"name": "G₀W₀ from r²SCAN, without phonons or spin–orbit coupling", "program": "our DFT code", "known_error": "In our tests on five crystals with 4f electrons in the core, to which it gave 4 to 7 eV, G₀W₀ from r²SCAN lay 0.4 to 2.2 eV above the measured gap, mostly an edge of absorption, which real 4f levels can lower."}, "notes": ["The 4f electrons of Nd are held in the core, so this is the gap between the other bands, and any 4f level inside it is missed. There is no harder PAW file with that core, so every run has the usual one for Nd.", "Excitons absorb light below this gap: by some tens of meV in a covalent semiconductor, by up to several tenths of an eV in an oxide, and by 1 to 4 eV where molecular ions or separate groups, such as NO₂⁻ or VO₄³⁻, hold them.", "Our DFT code gives the quasiparticle levels, and our own scripts extrapolate them in plane waves and k-points and interpolate them onto a denser mesh of k-points.", "Coordinates of k are in the reciprocal axes of the conventional cell.", "The remaining notes are on the crystal's structure and ground state.", "Nd is calculated as trivalent, with its 4f electrons held in the core, so their moment and levels are left out. Its PAW file is pslibrary's, regenerated with an added f projector that was set by agreement with VASP."], "caution": "Some of these results are doubtful; see the notes after them.", "values": {"band_gap_eV": 6.74, "gap_type": "direct, or nearly so", "valence_top_at": "Γ", "conduction_bottom_at": "Γ", "least_direct_gap_eV": 6.74, "numerical_error_eV": 0.08, "quasiparticle_weight_at_valence_top": 0.79, "quasiparticle_weight_at_conduction_bottom": 0.83, "gap_between_the_same_states_in_r²SCAN_eV": 5.03, "gap_between_the_same_states_with_bare_exchange_eV": 13.2}, "structure": {"origin_choice": 2, "cell": {"a": 4.013, "c": 8.189}, "sites": [["Nd", "2c", 0.25, 0.25, 0.1462], ["O", "2a", 0.75, 0.25, 0], ["Br", "2c", 0.25, 0.25, 0.6584]], "relaxed_in": "r²SCAN", "starting_structure": "a measured one from the Crystallography Open Database"}, "ground_state": {"method": "r²SCAN", "program": "our DFT code", "energy_above_hull_meV_per_atom": 0, "band_gap_eV": 4.96, "magnetic_order_without_4f_moments": "none"}, "notes_on_the_results": {"notes": ["Other k-points, in another valley or along a flat band, lie so near an edge in energy that whether the gap is direct is too close to tell. Taken at face value, the valence band is 0.06 eV lower at a point near k = (0.12, 0, 0.33) than at Γ.", "In r²SCAN, G₀W₀'s two edge states lie 0.07 eV farther apart than r²SCAN's own band edges.", "On 64 k-points, with the screening and the empty bands cut off at 100 eV, G₀W₀'s gap is an unconverged 6.30 eV. Extrapolating the mesh, from 16 and 64 points, changes that by −0.01 eV. Extrapolating the basis, by runs with harder PAW files and cutoffs of up to 260 eV on a coarser mesh, and by a remainder that is fitted to higher cutoffs in small cells, changes it by +0.45 eV. The numerical error is about ±0.08 eV, mostly from the basis.", "The remaining notes are on the crystal's structure and ground state.", "Its volume ends 7% larger and its cell's c ends 7% longer than in the measured structure from which it began, which is beyond the usual error."]}, "run_times": {"this_property": ["Our DFT code, G₀W₀@r²SCAN quasiparticle energies with their ground state, 6 runs (6 atoms): from 7 s (4 k-points, 324 bands, 100 eV screening cutoff) to 38 s (64 k-points, 324 bands, 100 eV screening cutoff) on 4 vCPUs (AMD EPYC), summing to 2.1 min.", "Our DFT code, r²SCAN single point with band energies (6 atoms, 64 k-points, bands at 6 k-points): 8 s on 4 vCPUs (AMD EPYC).", "Together these used 8.8 vCPU-minutes."]}}